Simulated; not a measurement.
{"formula": "Ho5In3", "space_group": "P6_3/mcm", "property": "relaxed structure and formation energy", "method": {"name": "r²SCAN", "program": "our DFT code", "known_error": "On compounds of trivalent lanthanides with 4f in the core in our tests, it missed measured volumes by 1.5% and five formation enthalpies by 0.1 eV per atom on average. Its competing phases and elements may have used any of our builds. Put on one zero, their energies agreed within 0.13 meV per atom in nine of ten, but about one magnetic run in fifty ended in another state."}, "notes": ["A learned potential took the relaxation's first steps, and DFT finished it. No distortion of lower symmetry was looked for, except any that an order of spins or orbitals brings, so the crystal may be unstable against one.", "The hull is built from a list of measured and predicted phases of these elements, in the same method. Most of those were relaxed by a learned potential and then loosely by DFT, which in a few left the potential's cell as it was.", "The states at the Fermi level are averaged over about 0.1 eV.", "A label such as Ho1 counts that element's sites, in the structure's order.", "A real form can lie above another if it is made at high pressure or temperature. DFT can also misrank two forms, as r²SCAN puts rutile above anatase, and hcp Co above bcc.", "Ho is calculated as trivalent, with its 4f electrons held in the core, so their moment and levels are left out. Its PAW file is pslibrary's, regenerated with an added f projector that was set by agreement with VASP."], "structure": {"cell": {"a": 8.977, "c": 6.522}, "sites": [["Ho", "4d", "1/3", "2/3", 0], ["Ho", "6g", 0.2374, 0, 0.25], ["In", "6g", 0.5984, 0, 0.25]], "relaxed_in": "r²SCAN", "before_relaxation": {"source": "a calculated one from the Materials Project", "space_group": "P6_3/mcm", "cell": {"a": 8.982, "c": 6.522}, "sites": [["Ho", "4d", "1/3", "2/3", 0], ["Ho", "6g", 0.2367, 0, 0.25], ["In", "6g", 0.598, 0, 0.25]]}}, "values": {"formation_energy_eV_per_atom": -0.496, "energy_above_hull_meV_per_atom": 24, "band_gap_eV": 0.0, "states_at_fermi_level_per_eV_per_atom": 1.15, "unenhanced_sommerfeld_coefficient_mJ_per_K2_per_mol_of_atoms": 2.72, "density_g_per_cm3": 8.53, "volume_Å3_per_atom": 28.45, "magnetic_order_without_4f_moments": "none", "dimensions_of_bonding": 3, "is_polar": false, "nearest_neighbours_Å": {"Ho–In": 3.14}, "neighbours": {"Ho1": "6 In at 3.19 Å and 8 Ho (2 at 3.26 and 6 at 3.86 Å)", "Ho2": "5 In (2 at 3.14, 1 at 3.24 and 2 at 3.58 Å) and 10 Ho (2 at 3.69, 4 at 3.86 and 4 at 3.90 Å)", "In": "9 Ho at 3.14 to 3.58 Å and 2 In at 3.71 Å"}, "lowest_mixture_of_other_formulas": [{"formula": "Ho3In2", "space_group": "I4/mcm", "share_of_atoms": 0.625, "formation_energy_eV_per_atom": -0.551, "structure_is_by_analogy": true}, {"formula": "Ho2In", "space_group": "P6_3/mmc", "share_of_atoms": 0.375, "formation_energy_eV_per_atom": -0.468, "structure_is_from": "the Materials Project"}], "energy_above_that_mixture_meV_per_atom": 24}, "notes_on_the_results": {"notes": ["The formation energy is relative to hcp Ho (with weak ferromagnetic 5d moments in r²SCAN; another order or stacking of that metal may lie slightly lower) and tetragonal In.", "Another structure of this formula, one from the Materials Project in space group I4/mcm, lies 24 meV per atom below the crystal. That structure has a formation energy of −0.520 eV per atom and 27.4 Å³ per atom, and is listed with 16 atoms in its primitive cell. On its own mesh of k-points, that structure's gap is zero in r²SCAN. The Materials Project or the COD lists a sample in that space group.", "The relaxed crystal is itself among the listed phases, one from the Materials Project, and the Materials Project or the COD lists a sample in its space group.", "Formation energies here have false steps from one lanthanide to the next. The energy above the hull mostly cancels these steps. These calculations overstate the lanthanides' contraction.", "No lower state came from starting with parallel or opposed spins. The first, coarse run had moments, which died in the relaxation.", "In r²SCAN the crystal came out without moments, but a metal with much Ho can have a lower state with weak 5d moments, as the element has. Its formation energy, and any height above the hull, would then be slightly too high."]}, "run_times": {"relaxation_and_ground_state": ["The learned potential PET-OMat, first guess at the structure, which DFT may not use (16 atoms): 12 s on 4 vCPUs (AMD EPYC).", "Our DFT code, r²SCAN single point, 7 runs (16 atoms): from 14 s (96 k-points, light settings) to 64 s (96 k-points, spin-polarised, light settings) on 4 vCPUs (AMD EPYC), summing to 5.5 min.", "Our DFT code, r²SCAN single point, 10 runs: from 12 s (16 atoms, 288 k-points) to 1.8 min (32 atoms, 48 k-points, spin-polarised, light settings) on 16 vCPUs (AMD EPYC), summing to 7.2 min.", "Our DFT code, r²SCAN relaxation (16 atoms, 150 k-points, spin-polarised, 7 steps): 46 s on 16 vCPUs (AMD EPYC).", "Our DFT code, r²SCAN single point with band energies (16 atoms, 150 k-points, bands at 68 k-points): 20 s on 16 vCPUs (AMD EPYC).", "Together these used 2.6 vCPU-hours."]}}